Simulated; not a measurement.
{"formula": "C8H5F3O2", "space_group": "P2_1/c", "property": "spin–orbit splittings at the band edges", "method": {"name": "r²SCAN with spin–orbit coupling", "program": "dft", "known_error": "In our tests on 11 semiconductors with no atom heavier than tellurium, r²SCAN's split-off energies were typically 5% under the measured ones (in Carrier and Wei, arXiv:cond-mat/0403409), while its gaps are usually too narrow, and its spin splittings have had only one test against measurement (Sakano et al., arXiv:1205.3005)."}, "notes": ["The bands, and so the gap, were made self-consistent with spin–orbit coupling, with no atom moved.", "The crystal has an inversion, which with time reversal keeps every level twofold, so no band's spins are split.", "Coordinates of k are in the reciprocal axes of the conventional cell.", "The remaining notes are on the crystal's structure and ground state.", "In a crystal of molecules, the gap in r²SCAN+rVV10 was typically 35 to 45% narrower than by G₀W₀ in our tests."], "structure": {"cell": {"a": 4.681, "b": 20.264, "c": 7.784, "beta": 108.5}, "sites": [["C", "4e", -0.0182, 0.1038, 0.4887], ["C", "4e", 0.0124, 0.1751, 0.7408], ["C", "4e", 0.1322, 0.6557, 0.937], ["C", "4e", 0.2373, 0.071, 0.594], ["C", "4e", 0.2695, 0.1426, 0.8472], ["C", "4e", 0.3501, 0.5494, 0.6235], ["C", "4e", 0.3835, 0.089, 0.7736], ["C", "4e", 0.4158, 0.169, 0.0362], ["H", "4e", 0.0733, 0.7167, 0.7037], ["H", "4e", 0.1277, 0.5887, 0.15], ["H", "4e", 0.0612, 0.0134, 0.1483], ["H", "4e", 0.3332, 0.6816, 0.0164], ["H", "4e", 0.3248, 0.0302, 0.5367], ["O", "4e", 0.24, 0.5511, 0.4573], ["O", "4e", 0.2439, 0.5116, 0.7259], ["F", "4e", 0.2864, 0.6801, 0.4254], ["F", "4e", 0.2975, 0.2278, 0.0596], ["F", "4e", 0.3779, 0.129, 0.1654]], "relaxed_in": "r²SCAN+rVV10", "starting_structure": "a measured one from the Crystallography Open Database"}, "values": {"r²SCAN_gap_without_the_coupling_eV": 3.71, "r²SCAN_gap_with_the_coupling_eV": 3.71, "valence_top_at": "zone-boundary point k = (0.5, 0, 0)", "conduction_bottom_at": "near k = (0.02, 0, 0.23)", "valence_spin_splitting_meV": 0, "valence_spin_splitting_coefficient_α_eV_Å": 0, "conduction_spin_splitting_meV": 0, "conduction_spin_splitting_coefficient_α_eV_Å": 0}, "ground_state": {"method": "r²SCAN+rVV10", "program": "dft", "energy_above_hull_meV_per_atom": 226, "magnetic_order": "none"}, "notes_on_the_results": {"notes": ["Without the coupling, neither edge is a threefold level that lies clear of the other bands, so no split-off energy is given.", "The remaining notes are on the crystal's structure and ground state.", "Its volume ends 8% smaller than in the measured structure from which it began. The calculation leaves out thermal and zero-point expansion."]}, "run_times": {"this_property": ["r²SCAN single point, 2 runs (72 atoms): 18 s (18 k-points) and 33 s (54 k-points) on 16 vCPUs (Intel Xeon).", "r²SCAN single point with band energies, 2 runs (72 atoms, 18 k-points): 16 s (bands at 37 k-points) and 40 s (bands at 53 k-points) on 16 vCPUs.", "r²SCAN+SOC single point with band energies (72 atoms, 18 k-points, with a search for the band edges over many further k-points): 68 s on 16 vCPUs (Intel Xeon).", "Together these used 47 vCPU-minutes."]}}